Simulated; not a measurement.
{"formula": "Ni5Pt7", "space_group": "Pm", "property": "plasma frequency and Fermi velocity", "method": {"name": "r²SCAN", "program": "The DFT code and BoltzTraP2 26.3.1", "known_error": "In our tests on 28 metals, its plasma frequencies missed the measured ones by 13% in the median and were mostly too high, most of all in the magnets Fe and FeSn, at 1.7 and 2.6 times the measured."}, "notes": ["BoltzTraP2 interpolated the bands from 2414 irreducible k-points. The sums over the Fermi surface are at 300 K, without spin–orbit coupling. The plasma frequency is Drude's, unscreened. All electrons are taken to have one mean free path λ, which isn't calculated. Correlations that make electrons heavier are left out.", "These are the figures of the magnetic order that is given, and can change much with that order.", "The remaining notes are on the crystal's structure and ground state.", "r²SCAN can give a metal moments that are too large, or that the real one lacks, and can choose the wrong order."], "values": {"plasma_frequency_eV": 4.85, "rms_fermi_velocity_1e5_m_per_s": 3.99, "resistivity_times_mean_free_path_1e-16_ohm_m2": 10.1, "lowest_plasma_frequency_eV": 3.91, "highest_plasma_frequency_eV": 6.15, "resistivity_times_mean_free_path_along_best_axis_1e-16_ohm_m2": 6.52, "resistivity_times_mean_free_path_along_worst_axis_1e-16_ohm_m2": 15.4, "spin_polarisation_of_current_percent": 36}, "structure": {"cell": {"a": 6.528, "b": 2.717, "c": 9.239, "beta": 90.83}, "sites": [["Ni", "1a", 0, 0, 0], ["Ni", "1a", 0.3274, 0, 0.3209], ["Ni", "1a", 0.655, 0, 0.168], ["Ni", "1b", 0.3366, 0.5, 0.087], ["Ni", "1b", 0.9999, 0.5, 0.7605], ["Pt", "1a", 0.316, 0, 0.847], ["Pt", "1a", 0.6743, 0, 0.6757], ["Pt", "1a", 0.9943, 0, 0.498], ["Pt", "1b", 0.3283, 0.5, 0.582], ["Pt", "1b", 0.6484, 0.5, 0.4005], ["Pt", "1b", 0.6728, 0.5, 0.9362], ["Pt", "1b", 1.006, 0.5, 0.2339]], "relaxed_in": "r²SCAN", "starting_structure": "a calculated one from the Alexandria database"}, "ground_state": {"method": "r²SCAN", "program": "dft", "energy_above_hull_meV_per_atom": 48, "magnetic_order": "ferromagnetic"}, "notes_on_the_results": {"notes": ["The plasma frequency is 6.15 eV along b, 4.19 at 19° from a and 3.91 at 19° from the normal to the ab plane, with a root mean square of 4.85.", "The resistivity times λ is 6.52 × 10⁻¹⁶ Ω m² along b, 12.9 at 22° from a and 15.4 at 13° from [101], with a harmonic mean of 10.1.", "The mean plasma frequency is 4.00 eV for the majority spin and 2.75 eV for the minority spin, which add in squares. In these sums the two spins have 0.24 and 0.53 states per eV and atom, with root-mean-square velocities of 5.84 and 2.73 × 10⁵ m/s. With one relaxation time, the current's spin polarisation is 36%, in favour of the majority spin."]}, "run_times": {"this_property": ["r²SCAN single point with band energies, 16 runs (12 atoms, 520 k-points, spin-polarised): from 90 s (bands at 302 k-points) to 3.9 min (bands at 296 k-points) on 16 vCPUs (Intel Xeon), summing to 43 min.", "BoltzTraP2, band interpolation and Boltzmann transport, 4 runs (12 atoms): from 18 s (31 bands, 324 irreducible k-points) to 50 s (32 bands, 2,414 irreducible k-points) on 4 vCPUs (AMD EPYC), summing to 1.9 min.", "Together these used 12 vCPU-hours."]}}